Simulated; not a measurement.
{"formula": "Ba4LaCrTi4O15", "space_group": "Cmmm", "property": "altermagnetism and spin splitting", "method": {"name": "r²SCAN+U (U = 1 eV on Cr and 1.4 eV on Ti)", "program": "dft", "known_error": "Its classing of a given order agreed with a second analysis for all 137 antiferromagnets in our tests, so it is as sure as the calculated order and structure."}, "notes": ["The remaining notes are on the crystal's structure and ground state.", "In our tests on oxides, the gap in r²SCAN with a U missed measured ones by 0.5 eV on average, and was about as often too wide as too narrow.", "r²SCAN+U can choose the wrong magnetic order, or give one to a crystal that really has none."], "values": {"is_altermagnet": false, "largest_spin_moment_within_a_sphere_μB": 2.37}, "structure": {"cell": {"a": 5.635, "b": 28.023, "c": 3.975}, "sites": [["Ba", "4i", 0, 0.1996, 0], ["Ba", "4i", 0, 0.4019, 0], ["La", "2a", 0, 0, 0], ["Cr", "2c", 0.5, 0, 0.5], ["Ti", "4j", 0, 0.098, 0.5], ["Ti", "4j", 0, 0.3006, 0.5], ["O", "2b", 0.5, 0, 0], ["O", "4f", 0.25, 0.25, 0.5], ["O", "4i", 0, 0.0958, 0], ["O", "4i", 0, 0.3004, 0], ["O", "8q", 0.2359, 0.0477, 0.5], ["O", "8q", 0.2496, 0.3511, 0.5]], "relaxed_in": "r²SCAN+U (U = 1 eV on Cr and 1.4 eV on Ti)", "starting_structure": "a calculated one from the Alexandria database"}, "ground_state": {"method": "r²SCAN+U", "program": "dft", "energy_above_hull_meV_per_atom": 8, "magnetic_order": "antiferromagnetic"}, "notes_on_the_results": {"notes": ["In the calculated order, spins are opposed in all of the Cr–Cr pairs at 3.98 Å and in all at 5.64 Å. The real crystal's pattern can be another.", "It isn't an altermagnet, since a translation takes one spin's atoms to the other's, which makes the two spins' bands the same at every k-point. None of the orders that were searched is one."]}}